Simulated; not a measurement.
{"title": "On HfF₄(100), HCOOH hands one HCOO to one Hf atom, and leaves with one of the surface's halogen atoms", "sort": "barrier of a ligand exchange", "process": "A model of a step in thermal atomic layer etching. Materials and reagents are varied systematically, so this pair needn't be a known or workable etch.", "equation": "F* + HCOOH → HCOO* + HF", "notation": "A star marks what is bound to the surface. Each gas is the one written molecule, though some would condense or form dimers, as those of Al and Ga do strongly.", "surface": "HfF₄(100). The reacting atom is one of the top Hf atoms, chosen for its low coordination. It starts with 6 F as neighbours, of which 1 F is terminal. Only paths that hand the ligand to that atom were searched.", "series": [{"series": "On fluorides and fluorinated surfaces, HCOOH hands one HCOO to a metal atom, and leaves with one of the surface's halogen atoms", "what_changes": "the surface", "here": "HfF₄(100)"}, {"series": "On surfaces of HfF₄, HCOOH hands one HCOO to a metal atom, and leaves with one of the surface's halogen atoms", "what_changes": "the face or the site", "here": "HfF₄(100)"}, {"series": "On HfF₄(100), HL hands one L to one Hf atom, and leaves with one of the surface's halogen atoms", "what_changes": "the ligand L", "here": "HCOO"}], "method": {"slab": "The slab was cut from the crystal, at r²SCAN+rVV10's lattice, as a stoichiometric and nonpolar one whose ending the learned potential PET-MAD chose. Both its sides were relaxed in r²SCAN+rVV10 before its lowest atoms were held. For this record DFT relaxed all but the 54 held atoms of the slab's 160 (Hf₃₂F₁₂₈), in a periodic cell of 12.51 by 12.51 Å at 104° (1.52 nm²) that is 30 Å high.", "dft": "Plane-wave PAW DFT, with a cutoff of 570 eV (around which the plane waves fade out), the Γ point alone, Gaussian smearing of 0.02 eV and a dipole correction. Each gas is one molecule in a box, at the same cutoff. Structures were converged on r²SCAN+rVV10's own forces, to 0.03 eV/Å unless a doubt says otherwise, by our optimiser, in which a learned potential only chooses the next point. Each energy is then a single point with a search for lower electronic states, magnetic ones included. The values in HSE06-D3(BJ), rev-vdW-DF2, RPBE and ωB97M-V are such single points on r²SCAN+rVV10's structures, and not those methods' own minima or saddles. RPBE has no dispersion term, so can put a state that dispersion binds, as it does a large adsorbed molecule, far too high.", "search": "Paths were searched with the potential PET-MAD (PET-MAD-S 1.6, learned from r²SCAN without spin), with D3(BJ) added. From 30 choices of reacting atoms it relaxed 224 poses with the bonds half made, tried to climb from 44 of them to saddles, and drove the bonds from 20 other starts, and found 13 paths, repeats included. The choices were of these sorts: H goes to a terminal F of the same Hf atom; H goes to a terminal F that isn't bonded to that Hf atom; H goes to a bridging F of the same Hf atom; H goes to a bridging F that isn't bonded to that Hf atom. 5 of the lowest paths were then tried in DFT. The record gives one that runs downhill from the gas if there is one, and otherwise the lowest, preferring those without side reactions. Each saddle has a negative curvature in DFT, and was followed down on both sides. A lower path, or another reaction altogether, may exist. Any barrier between the gas and the path's start wasn't searched for in DFT. Where a path's products lie above its saddle, it was ranked mostly by their energy in the potential. The potential also searched for deeper bound states, from about 30 starts in which the ligand had already passed. In r²SCAN+rVV10, none had a rise to the products over 0.1 eV above the path's largest.", "zero_point_terms": "They are harmonic, from the vibrations of 12 atoms at and around the reacting bonds, with all the others held.", "warnings": "The optimiser's points go through the program's interface for dynamics, which can warn of a trajectory's energy whenever the search jumps to an unrelated structure. A real change of electronic state at a given structure shows against its single point, and is then listed as a doubt."}, "known_errors": ["This sort missed our check against the temperatures at which chlorosilanes begin to exchange Cl for F on fluoride powders, which tests only an order. Over 14 cases, the path's highest point over the free reagent in r²SCAN+rVV10 put 16 of 22 like pairs (73%) in the measured order, where the mark was 75% and chance gives 50%. No other reagent or sort of surface was tested. Si(CH₃)₄, which doesn't react, lay above SiCl₄ on 5 of the 5 fluorides that have both values, where the mark was 5 of 6. No single step's measured barrier was found.", "A search with twice the effort and another seed led DFT to a highest saddle or a product over 0.1 eV lower in 8 of 28 repeated cases (by up to 1.19 eV), and to another sort of outcome in 3. On bare oxides alone, it found a lower one in 4 of 7. A finer k-mesh changed 14 cases' energies by 0.003 eV on average (0.4% of their mean size), and by at most 0.01.", "Molecules and crystals passed our check of the changes between like cases, against measured or tabulated enthalpies, which include the vibrations that these energies lack. r²SCAN+rVV10's mean errors, with their shares of the enthalpies' mean size, were 0.17 eV (5%) for 19 sublimations of halides, 0.10 eV (9%) for 13 gaseous dimers and adducts, 0.31 eV (33%) for 9 gas reactions that each exchange two to four F for Cl (half of it from InF₃ alone) and 0.33 eV (35%) for 4 reactions that form gaseous acetylacetonates. In the first two groups its values mostly lie above the enthalpies. On r²SCAN+rVV10's structures the four shares were 4, 8, 50 and 52% in HSE06-D3(BJ); 11, 10, 39 and 46% in rev-vdW-DF2; 43, 42, 41 and 53% in RPBE; 4, 5, 35 and 24% in ωB97M-V.", "Energies are electronic ones, extrapolated to no smearing, with no zero-point, thermal or entropy terms and no spin–orbit coupling. They hold for this slab and coverage, and the slab's size wasn't varied for this case."], "doubts": ["Some of these results are doubtful; see the notes after them."], "reacting_bonds": {"site_and_mechanism": "H goes to a terminal F of the same Hf atom", "bonds_to_form": ["O164–Hf30", "H161–F148"], "bonds_to_break": ["H161–O162"], "bonds_free_to_break_or_stay": ["F148–Hf30"]}, "outcome": "One saddle was found on the path. The step's largest rise is from the adsorbed complex to the products apart.", "values": [{"quantity": "barrier", "definition": "The energy of the saddle less that of the adsorbed complex. The path itself starts 0.06 eV above the latter, and no barrier between those two was calculated.", "eV": {"r²SCAN+rVV10": 1.21, "HSE06-D3(BJ)": 1.31, "rev-vdW-DF2": 1.21, "RPBE": 1.31, "ωB97M-V": 1.26}, "agreement": "The slab's 4 methods with dispersion span 0.10 eV, or 8% of r²SCAN+rVV10's value.", "zero_point_term_to_add_eV": {"r²SCAN+rVV10": -0.09}}, {"quantity": "saddle's energy from the gas", "definition": "The energy of the saddle less that of the reactants apart. It's negative where the saddle lies below the gas's level.", "eV": {"r²SCAN+rVV10": -0.51, "HSE06-D3(BJ)": -0.26, "rev-vdW-DF2": -0.24, "RPBE": 0.65, "ωB97M-V": -0.47}, "agreement": "The slab's 4 methods with dispersion agree on the sign, and span 0.27 eV, or 53% of r²SCAN+rVV10's value. RPBE, without dispersion, has the opposite sign to r²SCAN+rVV10.", "zero_point_term_to_add_eV": {"r²SCAN+rVV10": -0.01}}, {"quantity": "reverse barrier", "definition": "The energy of the saddle less that of the path's end.", "eV": {"r²SCAN+rVV10": 0.69, "HSE06-D3(BJ)": 0.64, "rev-vdW-DF2": 0.56, "RPBE": 0.35, "ωB97M-V": 0.68}, "agreement": "The slab's 4 methods with dispersion span 0.13 eV, or 19% of r²SCAN+rVV10's value.", "zero_point_term_to_add_eV": {"r²SCAN+rVV10": -0.04}}, {"quantity": "largest rise", "definition": "Each method's own largest rise from one state to a later one, between the reactants and the products, among the states that it calculated. In r²SCAN+rVV10 it's from the adsorbed complex to the products apart.", "eV": {"r²SCAN+rVV10": 1.73, "HSE06-D3(BJ)": 1.68, "rev-vdW-DF2": 1.64, "RPBE": 1.37, "ωB97M-V": 1.7}, "agreement": "The slab's 4 methods with dispersion span 0.09 eV, or 5% of r²SCAN+rVV10's value.", "zero_point_term_to_add_eV": {"r²SCAN+rVV10": -0.13}}, {"quantity": "adsorption energy", "definition": "The energy of the adsorbed complex less that of the reactants apart. It's negative where the gas binds, before it reacts. Only places near the reacting sites were searched.", "eV": {"r²SCAN+rVV10": -1.72, "HSE06-D3(BJ)": -1.57, "rev-vdW-DF2": -1.45, "RPBE": -0.66, "ωB97M-V": -1.73}, "agreement": "The slab's 4 methods with dispersion agree on the sign, and span 0.28 eV, or 16% of r²SCAN+rVV10's value. RPBE, without dispersion, has the same sign as r²SCAN+rVV10.", "zero_point_term_to_add_eV": {"r²SCAN+rVV10": 0.08}}, {"quantity": "reaction energy", "definition": "The energy of the products apart less that of the reactants apart. It's negative where the step releases energy. The surface after was relaxed from this path's end, and may not be in its lowest form.", "eV": {"r²SCAN+rVV10": 0.01, "HSE06-D3(BJ)": 0.11, "rev-vdW-DF2": 0.19, "RPBE": 0.71, "ωB97M-V": -0.03}, "agreement": "The slab's 4 methods with dispersion lie on both sides of zero, and span 0.22 eV.", "zero_point_term_to_add_eV": {"r²SCAN+rVV10": -0.04}}, {"quantity": "reaction energy before anything leaves", "definition": "The energy of the path's end less that of the reactants apart.", "eV": {"r²SCAN+rVV10": -1.19, "HSE06-D3(BJ)": -0.91, "rev-vdW-DF2": -0.81, "RPBE": 0.29, "ωB97M-V": -1.15}, "agreement": "The slab's 4 methods with dispersion agree on the sign, and span 0.38 eV, or 32% of r²SCAN+rVV10's value. RPBE, without dispersion, has the opposite sign to r²SCAN+rVV10.", "zero_point_term_to_add_eV": {"r²SCAN+rVV10": 0.03}}, {"quantity": "desorption energy of what leaves", "definition": "The energy of the products apart less that of the path's end. It includes the surface's relaxation afterwards, and no barrier to it was searched for.", "eV": {"r²SCAN+rVV10": 1.21, "HSE06-D3(BJ)": 1.01, "rev-vdW-DF2": 0.99, "RPBE": 0.42, "ωB97M-V": 1.12}, "agreement": "The slab's 4 methods with dispersion agree on the sign, and span 0.22 eV, or 18% of r²SCAN+rVV10's value. RPBE, without dispersion, has the same sign as r²SCAN+rVV10.", "zero_point_term_to_add_eV": {"r²SCAN+rVV10": -0.08}}, {"quantity": "reaction energy once the surface has settled", "definition": "The same equation's energy, with the surface after in the lowest form that a separate search found for the ligand on that atom. It was relaxed by DFT, at a cutoff of 570 eV throughout, and no path to it was calculated. This record's doubts don't cover that form.", "eV": {"r²SCAN+rVV10": -0.61, "rev-vdW-DF2": -0.41, "RPBE": 0.22, "HSE06-D3(BJ)": -0.55, "ωB97M-V": -0.64}, "agreement": "The slab's 4 methods with dispersion agree on the sign, and span 0.23 eV, or 38% of r²SCAN+rVV10's value. RPBE, without dispersion, has the opposite sign to r²SCAN+rVV10."}], "rate_constants": {"about": "log₁₀ of rates in s⁻¹ over one saddle at one site, by harmonic transition-state theory. Each takes its method's energies, and r²SCAN+rVV10's quantum vibrations of the atoms that the zero-point terms cover, with those under 50 cm⁻¹ raised to that. The spread is that of the methods with dispersion. It isn't the whole error, since tunnelling, other paths, anharmonic motion and the other atoms' entropy are left out. None is given where a barrier is too low for the theory, or from a molecule that the method binds by under 3kT. They haven't been checked against measurements, and aren't rates of growth or etching.", "tables": [{"of": "From the gas over the saddle. It's for a free site and an ideal gas at 1 Torr, and holds while adsorbed molecules mostly desorb again. None is given where they would mostly fill the site. The products lie above this saddle, so the whole step can be far slower.", "rates": [{"celsius": 350, "log10_per_second": {"r²SCAN+rVV10": null, "HSE06-D3(BJ)": 2.2, "rev-vdW-DF2": 2.1, "RPBE": -5.1, "ωB97M-V": null}}]}, {"of": "From the adsorbed complex over the saddle. The molecule can desorb instead, so this doesn't rank gases by how readily they react. The products lie above this saddle, so the whole step can be far slower.", "rates": [{"celsius": 150, "log10_per_second": {"r²SCAN+rVV10": -1.0, "HSE06-D3(BJ)": -2.1, "rev-vdW-DF2": -0.9, "RPBE": -2.1, "ωB97M-V": -1.5}, "spread_in_decades": 1.2}, {"celsius": 250, "log10_per_second": {"r²SCAN+rVV10": 1.6, "HSE06-D3(BJ)": 0.7, "rev-vdW-DF2": 1.7, "RPBE": 0.7, "ωB97M-V": 1.2}, "spread_in_decades": 1.0}, {"celsius": 350, "log10_per_second": {"r²SCAN+rVV10": 3.3, "HSE06-D3(BJ)": 2.6, "rev-vdW-DF2": 3.4, "RPBE": 2.6, "ωB97M-V": 3.0}, "spread_in_decades": 0.8}]}, {"of": "Backwards from the path's end over the saddle. The molecule can desorb instead, so this doesn't rank gases by how readily they react.", "rates": [{"celsius": 150, "log10_per_second": {"r²SCAN+rVV10": 5.5, "HSE06-D3(BJ)": 6.1, "rev-vdW-DF2": 7.0, "RPBE": 9.5, "ωB97M-V": 5.6}, "spread_in_decades": 1.5}, {"celsius": 250, "log10_per_second": {"r²SCAN+rVV10": 7.1, "HSE06-D3(BJ)": 7.5, "rev-vdW-DF2": 8.3, "RPBE": 10.3, "ωB97M-V": 7.2}, "spread_in_decades": 1.2}, {"celsius": 350, "log10_per_second": {"r²SCAN+rVV10": 8.1, "HSE06-D3(BJ)": 8.5, "rev-vdW-DF2": 9.1, "RPBE": 10.8, "ωB97M-V": 8.2}, "spread_in_decades": 1.0}]}]}, "states": {"about": "All of these are r²SCAN+rVV10's, unless a key names another method. An atom's number is its place in the cell, and a bonded neighbour is any atom within about 1.3 times the sum of the covalent radii, which at a saddle can be a mere contact. Energies count from the surface before the step, with any arriving gas far away. An imaginary wavenumber is from DFT's curvature along a direction that the optimiser's model gave, so its size is a lower limit. Stiff vibrations are the harmonic ones above 1300 cm⁻¹, of the atoms around the reacting bonds alone. A slab's gap and edges are those of the whole thin slab at its k-points, surface states and underside included, so they aren't the material's own. Where a molecule has no bound empty level, its LUMO is a state of its box. The dipole is the whole cell's, and is positive where its positive end is on top.", "in_order": [{"state": "the surface before the step", "is": "a minimum", "lengths_Å": {"F148–Hf30": 1.87}, "bonded_neighbours_Å": {"Hf30": "F148 1.87, F128 2.01, F134 2.02, F117 2.02, F139 2.04, F109 2.11", "F148": "Hf30 1.87"}, "bader_charges_e": {"Hf30": 2.91, "F148": -0.66}, "gap_eV": {"r²SCAN+rVV10": 6.04, "HSE06-D3(BJ)": 7.61}, "band_edges_from_the_vacuum_eV": {"r²SCAN+rVV10": {"highest_filled": -10.82, "lowest_empty": -4.78}, "HSE06-D3(BJ)": {"highest_filled": -11.98, "lowest_empty": -4.38}}, "dipole_e_Å": 0.0}, {"state": "the arriving gas", "is": "a molecule of CH₂O₂", "lengths_Å": {"H161–O162": 0.97}, "stiff_vibrations_per_cm": [1302, 1403, 1809, 3031, 3710], "bonded_neighbours_Å": {"H161": "O162 0.97", "O162": "H161 0.97, C163 1.34", "O164": "C163 1.20"}, "bader_charges_e": {"H161": 0.59, "O162": -1.15, "O164": -1.21}, "homo_lumo_gap_eV": {"r²SCAN+rVV10": 6.06, "HSE06-D3(BJ)": 7.47}}, {"state": "the adsorbed complex", "is": "a minimum off the path, the lowest that was found with the gas whole, which may lie at another site", "energy_eV": -1.72, "lengths_Å": {"H161–O162": 0.99, "O164–Hf30": 2.2, "H161–F146": 1.66}, "stiff_vibrations_per_cm": [1411, 1440, 1666, 3131, 3264], "bonded_neighbours_Å": {"Hf30": "F148 1.88, F128 2.06, F117 2.07, F134 2.08, F109 2.09, F139 2.09, O164 2.20", "F146": "Hf26 1.93", "H161": "O162 0.99", "O162": "H161 0.99, C163 1.28", "O164": "C163 1.24, Hf30 2.20"}, "bader_charges_e": {"Hf30": 2.92, "F146": -0.71, "H161": 0.67, "O162": -1.18, "O164": -1.27, "sum over the atoms from the gas": 0.09}, "gap_eV": {"r²SCAN+rVV10": 5.53, "HSE06-D3(BJ)": 6.93}, "dipole_e_Å": 0.39}, {"state": "the path's start", "is": "a minimum", "energy_eV": -1.66, "lengths_Å": {"O164–Hf30": 2.2, "H161–F148": 1.7, "H161–O162": 0.99, "F148–Hf30": 1.93}}, {"state": "the saddle", "is": "a saddle", "energy_eV": -0.51, "lengths_Å": {"O164–Hf30": 2.18, "H161–F148": 1.03, "H161–O162": 1.38, "F148–Hf30": 2.15}, "angles_deg": {"F148–Hf30–O164": 111, "O162–H161–F148": 152, "Hf30–F148–H161": 87}, "imaginary_wavenumber_per_cm": 260, "stiff_vibrations_per_cm": [1364, 1406, 1578, 2321, 3102], "bonded_neighbours_Å": {"Hf30": "F109 2.00, F128 2.04, F117 2.05, F139 2.07, F134 2.08, F148 2.15, O164 2.18, O162 2.61, H161 2.33, C163 2.74", "F148": "H161 1.03, Hf30 2.15", "H161": "F148 1.03, Hf30 2.33", "O162": "C163 1.26, Hf30 2.61", "O164": "C163 1.26, Hf30 2.18"}, "bader_charges_e": {"Hf30": 2.92, "F148": -0.74, "H161": 0.74, "O162": -1.26, "O164": -1.25}, "gap_eV": {"r²SCAN+rVV10": 5.14, "HSE06-D3(BJ)": 6.54}, "dipole_e_Å": 0.4, "other_bonds_since_the_reactants": "Hf30–C163 formed"}, {"state": "the path's end", "is": "a minimum", "energy_eV": -1.19, "lengths_Å": {"O164–Hf30": 2.26, "H161–F148": 1.03, "H161–O162": 3.19, "F148–Hf30": 2.19}, "stiff_vibrations_per_cm": [1317, 1394, 1561, 2166, 3102], "bonded_neighbours_Å": {"Hf30": "F109 2.04, F134 2.06, F117 2.07, F128 2.08, F139 2.15, F148 2.19, O162 2.13, O164 2.26, C163 2.56", "F148": "H161 1.03, Hf30 2.19", "H161": "F148 1.03", "O162": "C163 1.28, Hf30 2.13", "O164": "C163 1.26, Hf30 2.26"}, "bader_charges_e": {"Hf30": 2.91, "F148": -0.75, "H161": 0.75, "O162": -1.22, "O164": -1.23}, "gap_eV": {"r²SCAN+rVV10": 4.94, "HSE06-D3(BJ)": 6.28}, "dipole_e_Å": 0.36, "other_bonds_since_the_reactants": "Hf30–O162 and Hf30–C163 formed"}, {"state": "the surface after the step", "is": "a minimum", "lengths_Å": {"O164–Hf30": 2.2}, "stiff_vibrations_per_cm": [1312, 1386, 1540, 3111], "bonded_neighbours_Å": {"Hf30": "F109 2.00, F134 2.04, F128 2.05, F117 2.05, F139 2.07, O162 2.12, O164 2.20, C163 2.52", "O162": "C163 1.28, Hf30 2.12", "O164": "C163 1.26, Hf30 2.20"}, "bader_charges_e": {"Hf30": 2.89, "O162": -1.22, "O164": -1.23}, "gap_eV": {"r²SCAN+rVV10": 5.24, "HSE06-D3(BJ)": 6.56}, "band_edges_from_the_vacuum_eV": {"r²SCAN+rVV10": {"highest_filled": -9.61, "lowest_empty": -4.37}, "HSE06-D3(BJ)": {"highest_filled": -10.5, "lowest_empty": -3.95}}, "dipole_e_Å": 0.35, "other_bonds_since_the_reactants": "Hf30–O162 and Hf30–C163 formed"}, {"state": "the leaving gas", "is": "a molecule of HF", "lengths_Å": {"H161–F148": 0.92}, "stiff_vibrations_per_cm": [4093], "bonded_neighbours_Å": {"F148": "H161 0.92", "H161": "F148 0.92"}, "bader_charges_e": {"F148": -0.72, "H161": 0.72}, "homo_lumo_gap_eV": {"r²SCAN+rVV10": 9.74, "HSE06-D3(BJ)": 10.74}}]}, "structures": {"about": "Positions in Å of the reacting groups and the atoms that hold them, with the vacuum along +z. The minima and saddles are r²SCAN+rVV10's. The slab is periodic in its plane, so two bonded atoms may be printed a cell apart.", "the path's start": "Hf30 4.31 6.49 17.79; F109 5.36 6.02 16.10; F117 3.76 4.54 18.17; F128 5.76 7.94 17.97; F134 3.43 8.27 17.27; F139 2.80 6.06 16.43; F148 3.79 6.79 19.63; H161 4.99 6.14 20.64; O162 5.84 5.69 20.88; C163 6.47 5.32 19.82; O164 6.09 5.50 18.66; H165 7.41 4.80 20.02", "the saddle": "Hf30 4.35 6.45 17.76; F109 5.29 6.06 16.04; F117 3.70 4.56 18.24; F128 5.74 7.91 18.10; F134 3.53 8.26 17.15; F139 2.81 6.04 16.44; F148 3.04 6.93 19.40; H161 3.79 6.58 20.02; O162 5.06 6.11 20.25; C163 6.03 5.50 19.71; O164 6.13 5.39 18.45; H165 6.81 5.07 20.34", "the path's end": "Hf30 4.34 6.48 17.83; F109 5.34 6.07 16.10; F117 4.03 4.44 18.02; F128 5.73 8.03 17.92; F134 3.40 8.25 17.33; F139 2.87 6.01 16.34; F148 2.41 6.24 18.84; H161 2.04 5.28 18.84; O162 4.82 6.40 19.91; C163 5.96 5.85 19.71; O164 6.29 5.58 18.53; H165 6.61 5.62 20.56"}, "notes_on_the_results": {"doubts": ["This path leaves the surface 0.62 eV above its lowest form, so its reaction energy, and any rise to its products, overstate what the exchange has to cost."]}, "run_times": ["search for a molecule's low forms with the learned potential OrbMol-v2, 2 runs (2 to 5 atoms): 11 to 16 s each on 8 vCPUs (AMD EPYC).", "search for the step's paths with the learned potential PET-MAD and D3(BJ) (165 atoms): 6,828 s on 16 vCPUs (Intel Xeon).", "r²SCAN+rVV10 relaxation, with the learned potential PET-MAD choosing the steps, 13 runs (160 to 165 atoms): 63 to 185 s each on 16 vCPUs (AMD EPYC, Intel Xeon).", "r²SCAN+rVV10 single point, with a search for lower electronic states, 16 runs (160 to 165 atoms): 126 to 389 s each on 16 vCPUs (AMD EPYC, AMD EPYC 9755, Intel Xeon).", "r²SCAN+rVV10 relaxation of a molecule in the DFT code, with the learned potential PET-MAD choosing the steps, 3 runs (2 to 5 atoms): 15 to 27 s each on 8 vCPUs (AMD EPYC, Intel Xeon).", "r²SCAN+rVV10 single point of a molecule in the DFT code, with a search for lower electronic states, 5 runs (2 to 5 atoms): 14 to 40 s each on 8 vCPUs (AMD EPYC, AMD EPYC 9755).", "r²SCAN+rVV10 search for saddles and their ends in the DFT code, with the learned potential PET-MAD choosing the steps (165 atoms): 2,017 s on 16 vCPUs (AMD EPYC).", "rev-vdW-DF2 single point of a molecule in the DFT code, with a search for lower electronic states, 4 runs (2 to 5 atoms): 14 to 31 s each on 8 vCPUs (AMD EPYC).", "RPBE single point of a molecule in the DFT code, with a search for lower electronic states, 4 runs (2 to 5 atoms): 8 to 21 s each on 8 vCPUs (AMD EPYC).", "HSE06-D3(BJ) single point of a molecule in the DFT code, with a search for lower electronic states, 4 runs (2 to 5 atoms): 13 to 81 s each on 8 vCPUs (AMD EPYC, Intel Xeon).", "ωB97M-V single point of a molecule in the DFT code, with a search for lower electronic states, 4 runs (2 to 5 atoms): 36 to 93 s each on 8 vCPUs (AMD EPYC).", "rev-vdW-DF2 single point, with a search for lower electronic states, 3 runs (160 to 163 atoms): 76 to 254 s each on 16 vCPUs (AMD EPYC, Intel Xeon).", "RPBE single point, with a search for lower electronic states, 3 runs (160 to 163 atoms): 57 to 211 s each on 16 vCPUs (AMD EPYC, Intel Xeon).", "HSE06-D3(BJ) single point, with a search for lower electronic states, 2 runs (160 to 163 atoms): 26 to 30 s each on one H100.", "ωB97M-V single point, with a search for lower electronic states, 2 runs (160 atoms): 65 to 72 s each on one H200.", "rev-vdW-DF2 single points on 4 structures in the DFT code, with a search for lower electronic states (165 atoms): 1,193 s on 16 vCPUs (Intel Xeon).", "RPBE single points on 4 structures in the DFT code, with a search for lower electronic states (165 atoms): 331 s on 16 vCPUs (AMD EPYC).", "HSE06-D3(BJ) single points on 4 structures in the DFT code, with a search for lower electronic states (165 atoms): 5,153 s on 16 vCPUs (AMD EPYC 9755).", "a run of the DFT code that needed more memory (163 atoms): 1,681 s on 16 vCPUs (AMD EPYC 9755).", "ωB97M-V single points on 4 structures in the DFT code, with a search for lower electronic states (165 atoms): 310 s on one H100.", "r²SCAN+rVV10 force constants by finite differences in the DFT code, 5 runs (160 to 165 atoms): 487 to 2,336 s each on 16 vCPUs (AMD EPYC, AMD EPYC 9755, Intel Xeon).", "r²SCAN+rVV10 force constants by finite differences in the DFT code, 2 runs (2 to 5 atoms): 41 to 152 s each on 8 vCPUs (AMD EPYC).", "search for bound states with the learned potential PET-MAD and D3(BJ) (165 atoms): 641 s on 16 vCPUs (AMD EPYC).", "search for low forms with the learned potential PET-MAD and D3(BJ), 2 runs (155 to 163 atoms): 1,721 to 5,680 s each on 16 vCPUs (AMD EPYC, Intel Xeon).", "search for low forms with the learned potential PET-MAD and D3(BJ), 2 runs (155 to 160 atoms): 3,051 to 3,122 s each on 32 vCPUs (AMD EPYC).", "HSE06-D3(BJ) single point, with a search for lower electronic states (160 atoms): 29 s on one H200.", "ωB97M-V single point, with a search for lower electronic states (163 atoms): 91 s on one H100.", "r²SCAN+rVV10 relaxation of a molecule in the DFT code, with the learned potential OrbMol-v2 choosing the steps, 2 runs (2 to 5 atoms): 12 to 16 s each on 16 vCPUs (AMD EPYC)."]}